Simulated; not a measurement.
{"formula": "K2TiI2Cl4", "space_group": "I4/mmm", "property": "spin–orbit splittings at the band edges", "method": {"name": "r²SCAN with spin–orbit coupling", "program": "dft", "known_error": "In our tests on 11 semiconductors with no atom heavier than tellurium, r²SCAN's split-off energies were typically 5% under the measured ones (in Carrier and Wei, arXiv:cond-mat/0403409), while its gaps are usually too narrow, and its spin splittings have had only one test against measurement (Sakano et al., arXiv:1205.3005)."}, "notes": ["The bands, and so the gap, were made self-consistent with spin–orbit coupling, with no atom moved.", "The crystal has an inversion, which with time reversal keeps every level twofold, so no band's spins are split.", "The remaining notes are on the crystal's structure and ground state.", "The gap of a halide in r²SCAN+rVV10 is typically 25 to 35% too narrow, by our tests.", "With spin–orbit coupling a gap in r²SCAN+rVV10 is usually too narrow, so it needn't be nearer the real one than the gap without."], "caution": "Some of these results are doubtful; see the notes after them.", "values": {"r²SCAN_gap_without_the_coupling_eV": 1.66, "r²SCAN_gap_with_the_coupling_eV": 1.47, "valence_top_at": "Γ", "conduction_bottom_at": "Γ", "valence_spin_splitting_meV": 0, "valence_spin_splitting_coefficient_α_eV_Å": 0, "conduction_spin_splitting_meV": 0, "conduction_spin_splitting_coefficient_α_eV_Å": 0}, "structure": {"cell": {"a": 7.15, "c": 10.7}, "sites": [["K", "4d", 0, 0.5, 0.25], ["Ti", "2a", 0, 0, 0], ["I", "4e", 0, 0, 0.2609], ["Cl", "8h", 0.2299, 0.2299, 0]], "relaxed_in": "r²SCAN+rVV10", "starting_structure": "a calculated one from the Alexandria database"}, "ground_state": {"method": "r²SCAN+rVV10", "program": "dft", "energy_above_hull_meV_per_atom": 23, "magnetic_order": "none"}, "notes_on_the_results": {"notes": ["Without the coupling, the valence edge at Γ has three levels within 35 meV. With it, the second pair of levels there lies 9.4 meV lower than the first, and the third 211 meV lower. The closest fit to one threefold level has a split-off energy of 205 meV. That doesn't count as a value, since without the coupling another level lies only 256 meV beyond them, and may be among those pairs.", "Without the coupling, the conduction edge isn't a threefold level that lies clear of the other bands, so it gets no split-off energy."]}, "run_times": {"this_property": ["r²SCAN single point, 2 runs (9 atoms): 8 s (75 k-points) and 12 s (144 k-points) on 4 vCPUs (Intel Xeon).", "r²SCAN single point with band energies, 2 runs (9 atoms, 75 k-points): 12 s (bands at 23 k-points) and 13 s (bands at 42 k-points) on 4 vCPUs (Intel Xeon).", "r²SCAN+SOC single point with band energies (9 atoms, 75 k-points, with a search for the band edges over many further k-points): 11 s on 16 vCPUs (AMD EPYC).", "Together these used 5.9 vCPU-minutes."]}}